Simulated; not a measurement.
{"material": "amorphous Hf₀.₉Er₀.₁O₁.₉₅ on 4H-SiC", "family": "amorphous insulators on GaN and silicon carbide", "design": {"channel": "4H-SiC", "host": "Hf", "guest": "Er", "share": 0.1, "nitrogen": 0}, "what": "one periodic stack of amorphous Hf₀.₉Er₀.₁O₁.₉₅ and 4H-SiC(0001), with two interfaces", "formula": "Er4Hf31C120H24O80Si120", "method": "Quenched from the melt with the learned potential PET-MAD, and partly relaxed in r²SCAN (our DFT code) with the channel's inner planes held. The barriers use this stack's line-up, HSE06 edges for the channel, and dielectric-dependent PBE0 edges for the vibrating glass. The channel is two mirrored halves, whose backs are capped with hydrogen and face each other across a gap.", "check_against_measurements": {"summary": "Barriers for holes were compared with 18 photoemission values from three groups, mostly of simple oxides on GaN. A change of insulator within one group's values was 0.63 eV off, against 1.03 eV for predicting no change, but among the metal oxides alone it was hardly better than predicting no change. Barriers for electrons failed the same check (1.6 eV off, no better than no change), and oxynitrides, the interface's own dipole and the other properties are unchecked.", "properties": {"barrier for holes": {"bar": "missed, with an error in a change of 0.63 eV, where 0.5 was allowed and predicting no change gives 1.03", "least_change_taken_as_resolved": "0.65 eV"}}, "failed": {"barrier for electrons": "an error in a change of 1.63 eV, against a bar of 0.50 and 1.60 for predicting no change"}}, "known_limit": "Against 12 measured cases on GaN and SiC, ten of this method's conduction edges were within about 0.8 eV, as often high as low. MgO's was about 3 eV too low, and that of an oxide of Al and Ti 1.5 eV too high. So a change in the barrier for electrons between insulators was no better than predicting none. Where our DFT code holds a lanthanide's 4f shell in the core, it uses pslibrary's PAW files with an added f projector. That projector was set by agreement with VASP, so a repeat in VASP isn't wholly independent.", "caveats": ["The learned potential treated Er as Y. DFT has Er with its 4f shell in the core, so the edges leave out any 4f levels.", "By our own rule, a cell is partly crystallised if its cations' strongest Bragg peak is over half a perfect crystal's. Glassy ones have 0.15 to 0.4 of it, and some lie between.", "The hybrid's gaps of these glasses can miss those of real films by about 2 eV either way. Silica's is 9.9 eV against a measured 8.9 (Afanas'ev and Stesmans, 2000), and MgO's barriers on GaN are 2.3 eV for holes and 0.1 for electrons, against a measured 1.2 and 2.8 (Supardan and colleagues, 2019)."], "against_photoemission": "This very pair wasn't compared. In the check's HfO₂ on 4H-SiC, the insulator's conduction edge over the channel's valence edge is 0.23 eV above one group's measured value, and the barrier for holes is 0.57 eV above one group's measured value. This design may miss by another amount.", "quench_ps": 13.8, "partly_crystallised": false, "strongest_bragg_peak_of_the_cations": 0.263, "barriers_ev": {"electrons": 0.83, "holes": 2.111}, "r2scan_gap_at_one_k_point_ev": 2.635, "largest_force_left_ev_angstrom": 0.1, "structure_from_learned_potential": {"lattice_angstrom": [[9.228, 5.328, 0.0], [-9.228, 5.328, 0.0], [0.0, 0.0, 46.074]], "sites_fractional": [["Si", 0.9966, 0.5019, 0.5947], ["Si", 0.1651, 0.8357, 0.5964], ["Si", 0.9951, 0.9997, 0.5959], ["Si", 0.1643, 0.3409, 0.5947], ["Si", 0.3319, 0.6708, 0.5937], ["Si", 0.33, 0.171, 0.5955], ["Si", 0.4934, 0.4992, 0.5961], ["Si", 0.6614, 0.8364, 0.595], ["Si", 0.5025, 0.0075, 0.596], ["Si", 0.6644, 0.3374, 0.5963], ["Si", 0.8288, 0.6681, 0.5965], ["Si", 0.8324, 0.1723, 0.5949], ["C", 0.1641, 0.6692, 0.5814], ["C", 0.3332, 0.0043, 0.5824], ["C", 0.1624, 0.1693, 0.5824], ["C", 0.3324, 0.5031, 0.5808], ["C", 0.4989, 0.8395, 0.5811], ["C", 0.4976, 0.3357, 0.5819], ["C", 0.6619, 0.6676, 0.5825], ["C", 0.83, 0.0021, 0.5818], ["C", 0.6662, 0.1724, 0.5815], ["C", 0.8299, 0.5033, 0.582], ["C", 0.9965, 0.8335, 0.5823], ["C", 0.9982, 0.3363, 0.5807], ["Si", 0.166, 0.6672, 0.5404], ["Si", 0.3335, 0.0008, 0.5409], ["Si", 0.1657, 0.1668, 0.5407], ["Si", 0.3334, 0.5004, 0.5401], ["Si", 0.5001, 0.8349, 0.5402], ["Si", 0.4998, 0.3337, 0.5406], ["Si", 0.6659, 0.6666, 0.5407], ["Si", 0.8327, 0.0002, 0.5405], ["Si", 0.6664, 0.1678, 0.5405], ["Si", 0.8325, 0.5008, 0.5407], ["Si", 0.9992, 0.8329, 0.5409], ["Si", 0.9997, 0.3337, 0.5401], ["C", 0.1667, 0.5, 0.5266], ["C", 0.3333, 0.8333, 0.5266], ["C", 0.1667, 1.0, 0.5266], ["C", 0.3333, 0.3333, 0.5266], ["C", 0.5, 0.6667, 0.5266], ["C", 0.5, 0.1667, 0.5266], ["C", 0.6667, 0.5, 0.5266], ["C", 0.8333, 0.8333, 0.5266], ["C", 0.6667, 1.0, 0.5266], ["C", 0.8333, 0.3333, 0.5266], ["C", 0.0, 0.6667, 0.5266], ["C", 0.0, 0.1667, 0.5266], ["Si", 0.1667, 0.5, 0.4855], ["Si", 0.3333, 0.8333, 0.4855], ["Si", 0.1667, 1.0, 0.4855], ["Si", 0.3333, 0.3333, 0.4855], ["Si", 0.5, 0.6667, 0.4855], ["Si", 0.5, 0.1667, 0.4855], ["Si", 0.6667, 0.5, 0.4855], ["Si", 0.8333, 0.8333, 0.4855], ["Si", 0.6667, 1.0, 0.4855], ["Si", 0.8333, 0.3333, 0.4855], ["Si", 0.0, 0.6667, 0.4855], ["Si", 0.0, 0.1667, 0.4855], ["C", 0.1667, 0.6667, 0.4718], ["C", 0.3333, 0.0, 0.4718], ["C", 0.1667, 0.1667, 0.4718], ["C", 0.3333, 0.5, 0.4718], ["C", 0.5, 0.8333, 0.4718], ["C", 0.5, 0.3333, 0.4718], ["C", 0.6667, 0.6667, 0.4718], ["C", 0.8333, 0.0, 0.4718], ["C", 0.6667, 0.1667, 0.4718], ["C", 0.8333, 0.5, 0.4718], ["C", 0.0, 0.8333, 0.4718], ["C", 0.0, 0.3333, 0.4718], ["Si", 0.1667, 0.6667, 0.4308], ["Si", 0.3333, 0.0, 0.4308], ["Si", 0.1667, 0.1667, 0.4308], ["Si", 0.3333, 0.5, 0.4308], ["Si", 0.5, 0.8333, 0.4308], ["Si", 0.5, 0.3333, 0.4308], ["Si", 0.6667, 0.6667, 0.4308], ["Si", 0.8333, 0.0, 0.4308], ["Si", 0.6667, 0.1667, 0.4308], ["Si", 0.8333, 0.5, 0.4308], ["Si", 0.0, 0.8333, 0.4308], ["Si", 0.0, 0.3333, 0.4308], ["C", 1.0, 0.5, 0.4173], ["C", 0.1667, 0.8333, 0.4173], ["C", 0.0, 0.0, 0.4173], ["C", 0.1667, 0.3333, 0.4173], ["C", 0.3333, 0.6667, 0.4173], ["C", 0.3333, 0.1667, 0.4173], ["C", 0.5, 0.5, 0.4173], ["C", 0.6667, 0.8333, 0.4173], ["C", 0.5, 1.0, 0.4173], ["C", 0.6667, 0.3333, 0.4173], ["C", 0.8333, 0.6667, 0.4173], ["C", 0.8333, 0.1667, 0.4173], ["Si", 1.0, 0.5, 0.3762], ["Si", 0.1667, 0.8333, 0.3762], ["Si", 0.0, 0.0, 0.3762], ["Si", 0.1667, 0.3333, 0.3762], ["Si", 0.3333, 0.6667, 0.3762], ["Si", 0.3333, 0.1667, 0.3762], ["Si", 0.5, 0.5, 0.3762], ["Si", 0.6667, 0.8333, 0.3762], ["Si", 0.5, 1.0, 0.3762], ["Si", 0.6667, 0.3333, 0.3762], ["Si", 0.8333, 0.6667, 0.3762], ["Si", 0.8333, 0.1667, 0.3762], ["C", 0.1667, 0.6667, 0.3625], ["C", 0.3333, 0.0, 0.3625], ["C", 0.1667, 0.1667, 0.3625], ["C", 0.3333, 0.5, 0.3625], ["C", 0.5, 0.8333, 0.3625], ["C", 0.5, 0.3333, 0.3625], ["C", 0.6667, 0.6667, 0.3625], ["C", 0.8333, 0.0, 0.3625], ["C", 0.6667, 0.1667, 0.3625], ["C", 0.8333, 0.5, 0.3625], ["C", 0.0, 0.8333, 0.3625], ["C", 0.0, 0.3333, 0.3625], ["H", 0.1667, 0.6667, 0.3393], ["H", 0.3333, 0.0, 0.3393], ["H", 0.1667, 0.1667, 0.3393], ["H", 0.3333, 0.5, 0.3393], ["H", 0.5, 0.8333, 0.3393], ["H", 0.5, 0.3333, 0.3393], ["H", 0.6667, 0.6667, 0.3393], ["H", 0.8333, 0.0, 0.3393], ["H", 0.6667, 0.1667, 0.3393], ["H", 0.8333, 0.5, 0.3393], ["H", 0.0, 0.8333, 0.3393], ["H", 0.0, 0.3333, 0.3393], ["Si", 0.9992, 0.4991, 0.0004], ["Si", 0.1714, 0.833, 0.0004], ["Si", 0.0032, 0.005, 0.999], ["Si", 0.1643, 0.3348, 0.0016], ["Si", 0.3361, 0.6646, 0.9998], ["Si", 0.3306, 0.1632, 0.999], ["Si", 0.5012, 0.4978, 0.0003], ["Si", 0.6671, 0.8336, 0.0011], ["Si", 0.5008, 0.9985, 0.0002], ["Si", 0.6707, 0.3312, 0.9974], ["Si", 0.8327, 0.6675, 0.001], ["Si", 0.8342, 0.1671, 0.999], ["C", 0.1687, 0.6651, 0.0133], ["C", 0.3342, 0.9995, 0.0137], ["C", 0.1669, 0.1678, 0.0136], ["C", 0.3353, 0.4999, 0.0141], ["C", 0.4998, 0.8315, 0.0139], ["C", 0.5016, 0.3302, 0.0118], ["C", 0.6666, 0.6657, 0.0139], ["C", 0.8357, 0.0012, 0.0132], ["C", 0.6673, 0.1655, 0.013], ["C", 0.8329, 0.5006, 0.0133], ["C", 0.0028, 0.8356, 0.0126], ["C", 0.9977, 0.3334, 0.0142], ["Si", 0.1673, 0.6663, 0.0546], ["Si", 0.3336, 0.0001, 0.0546], ["Si", 0.1666, 0.1666, 0.0546], ["Si", 0.3339, 0.5004, 0.0548], ["Si", 0.4997, 0.8328, 0.0548], ["Si", 0.5004, 0.3324, 0.0538], ["Si", 0.6665, 0.6663, 0.0549], ["Si", 0.8341, 0.0007, 0.0544], ["Si", 0.6669, 0.1667, 0.0541], ["Si", 0.8328, 0.4997, 0.0545], ["Si", 0.0005, 0.834, 0.0544], ["Si", 0.9991, 0.3332, 0.0548], ["C", 0.1667, 0.5, 0.0682], ["C", 0.3333, 0.8333, 0.0682], ["C", 0.1667, 1.0, 0.0682], ["C", 0.3333, 0.3333, 0.0682], ["C", 0.5, 0.6667, 0.0682], ["C", 0.5, 0.1667, 0.0682], ["C", 0.6667, 0.5, 0.0682], ["C", 0.8333, 0.8333, 0.0682], ["C", 0.6667, 1.0, 0.0682], ["C", 0.8333, 0.3333, 0.0682], ["C", 0.0, 0.6667, 0.0682], ["C", 0.0, 0.1667, 0.0682], ["Si", 0.1667, 0.5, 0.1093], ["Si", 0.3333, 0.8333, 0.1093], ["Si", 0.1667, 1.0, 0.1093], ["Si", 0.3333, 0.3333, 0.1093], ["Si", 0.5, 0.6667, 0.1093], ["Si", 0.5, 0.1667, 0.1093], ["Si", 0.6667, 0.5, 0.1093], ["Si", 0.8333, 0.8333, 0.1093], ["Si", 0.6667, 1.0, 0.1093], ["Si", 0.8333, 0.3333, 0.1093], ["Si", 0.0, 0.6667, 0.1093], ["Si", 0.0, 0.1667, 0.1093], ["C", 0.1667, 0.6667, 0.123], ["C", 0.3333, 0.0, 0.123], ["C", 0.1667, 0.1667, 0.123], ["C", 0.3333, 0.5, 0.123], ["C", 0.5, 0.8333, 0.123], ["C", 0.5, 0.3333, 0.123], ["C", 0.6667, 0.6667, 0.123], ["C", 0.8333, 0.0, 0.123], ["C", 0.6667, 0.1667, 0.123], ["C", 0.8333, 0.5, 0.123], ["C", 0.0, 0.8333, 0.123], ["C", 0.0, 0.3333, 0.123], ["Si", 0.1667, 0.6667, 0.164], ["Si", 0.3333, 0.0, 0.164], ["Si", 0.1667, 0.1667, 0.164], ["Si", 0.3333, 0.5, 0.164], ["Si", 0.5, 0.8333, 0.164], ["Si", 0.5, 0.3333, 0.164], ["Si", 0.6667, 0.6667, 0.164], ["Si", 0.8333, 0.0, 0.164], ["Si", 0.6667, 0.1667, 0.164], ["Si", 0.8333, 0.5, 0.164], ["Si", 0.0, 0.8333, 0.164], ["Si", 0.0, 0.3333, 0.164], ["C", 1.0, 0.5, 0.1775], ["C", 0.1667, 0.8333, 0.1775], ["C", 0.0, 0.0, 0.1775], ["C", 0.1667, 0.3333, 0.1775], ["C", 0.3333, 0.6667, 0.1775], ["C", 0.3333, 0.1667, 0.1775], ["C", 0.5, 0.5, 0.1775], ["C", 0.6667, 0.8333, 0.1775], ["C", 0.5, 1.0, 0.1775], ["C", 0.6667, 0.3333, 0.1775], ["C", 0.8333, 0.6667, 0.1775], ["C", 0.8333, 0.1667, 0.1775], ["Si", 1.0, 0.5, 0.2186], ["Si", 0.1667, 0.8333, 0.2186], ["Si", 0.0, 0.0, 0.2186], ["Si", 0.1667, 0.3333, 0.2186], ["Si", 0.3333, 0.6667, 0.2186], ["Si", 0.3333, 0.1667, 0.2186], ["Si", 0.5, 0.5, 0.2186], ["Si", 0.6667, 0.8333, 0.2186], ["Si", 0.5, 1.0, 0.2186], ["Si", 0.6667, 0.3333, 0.2186], ["Si", 0.8333, 0.6667, 0.2186], ["Si", 0.8333, 0.1667, 0.2186], ["C", 0.1667, 0.6667, 0.2323], ["C", 0.3333, 0.0, 0.2323], ["C", 0.1667, 0.1667, 0.2323], ["C", 0.3333, 0.5, 0.2323], ["C", 0.5, 0.8333, 0.2323], ["C", 0.5, 0.3333, 0.2323], ["C", 0.6667, 0.6667, 0.2323], ["C", 0.8333, 0.0, 0.2323], ["C", 0.6667, 0.1667, 0.2323], ["C", 0.8333, 0.5, 0.2323], ["C", 0.0, 0.8333, 0.2323], ["C", 0.0, 0.3333, 0.2323], ["H", 0.1667, 0.6667, 0.2555], ["H", 0.3333, 0.0, 0.2555], ["H", 0.1667, 0.1667, 0.2555], ["H", 0.3333, 0.5, 0.2555], ["H", 0.5, 0.8333, 0.2555], ["H", 0.5, 0.3333, 0.2555], ["H", 0.6667, 0.6667, 0.2555], ["H", 0.8333, 0.0, 0.2555], ["H", 0.6667, 0.1667, 0.2555], ["H", 0.8333, 0.5, 0.2555], ["H", 0.0, 0.8333, 0.2555], ["H", 0.0, 0.3333, 0.2555], ["O", 0.3368, 0.0027, 0.9151], ["O", 0.8582, 0.7844, 0.774], ["O", 0.6342, 0.6658, 0.675], ["O", 0.8806, 0.5097, 0.9104], ["O", 0.3686, 0.9925, 0.848], ["Hf", 0.0176, 0.0013, 0.7854], ["O", 0.5181, 0.0224, 0.632], ["O", 0.9891, 0.4909, 0.6296], ["O", 0.0099, 0.8493, 0.921], ["O", 0.3835, 0.5469, 0.9008], ["O", 0.4533, 0.3455, 0.7533], ["O", 0.6529, 0.8342, 0.6315], ["Hf", 0.6163, 0.3266, 0.7738], ["Hf", 0.1809, 0.704, 0.7131], ["O", 0.2125, 0.2809, 0.7222], ["Er", 0.3251, 0.0016, 0.6597], ["Hf", 0.7593, 0.6759, 0.8117], ["O", 0.4821, 0.4871, 0.6325], ["O", 0.4718, 0.7635, 0.8469], ["O", 0.7212, 0.4745, 0.8149], ["Hf", 0.4966, 0.9818, 0.7227], ["O", 0.4895, 0.9787, 0.9652], ["O", 0.8456, 0.3164, 0.6832], ["Hf", 0.8254, 0.8442, 0.9397], ["O", 0.0691, 0.468, 0.7183], ["Hf", 0.2733, 0.2983, 0.6617], ["Hf", 0.7797, 0.138, 0.7715], ["O", 0.7267, 0.8208, 0.9035], ["O", 0.5186, 0.8786, 0.6843], ["Hf", 0.997, 0.6671, 0.9397], ["O", 0.4149, 0.0648, 0.7584], ["O", 0.3471, 0.3763, 0.8407], ["O", 0.6746, 0.832, 0.9659], ["O", 0.1959, 0.0998, 0.6829], ["O", 0.495, 0.4978, 0.9645], ["Hf", 0.2792, 0.6812, 0.831], ["O", 0.4815, 0.8654, 0.9014], ["O", 0.9275, 0.1548, 0.7371], ["O", 0.8605, 0.0412, 0.7955], ["O", 0.8299, 0.1799, 0.6302], ["O", 0.9765, 0.9821, 0.6312], ["O", 0.1726, 0.8458, 0.6312], ["Hf", 0.4958, 0.0715, 0.8855], ["Er", 0.2973, 0.1293, 0.7278], ["O", 0.8086, 0.6649, 0.6332], ["O", 0.6299, 0.16, 0.7982], ["Er", 0.189, 0.3124, 0.876], ["O", 0.1754, 0.6382, 0.6742], ["O", 0.4545, 0.2696, 0.8064], ["O", 0.6398, 0.6129, 0.8547], ["O", 0.6611, 0.3481, 0.6321], ["O", 0.1766, 0.8222, 0.9643], ["O", 0.9328, 0.357, 0.7685], ["Hf", 0.8534, 0.4215, 0.7232], ["O", 0.684, 0.2339, 0.741], ["Hf", 0.5487, 0.7117, 0.8803], ["Hf", 0.8208, 0.699, 0.7313], ["Hf", 0.0503, 0.4261, 0.6636], ["O", 0.2833, 0.9237, 0.7071], ["Hf", 0.3636, 0.8359, 0.9363], ["O", 0.0033, 0.0082, 0.9623], ["O", 0.3616, 0.7628, 0.735], ["O", 0.8365, 0.6811, 0.9641], ["O", 0.3401, 0.5115, 0.6836], ["O", 0.6098, 0.6579, 0.735], ["O", 0.6228, 0.955, 0.7526], ["O", 0.0155, 0.3557, 0.9049], ["O", 0.9911, 0.5043, 0.9647], ["Hf", 0.1898, 0.0624, 0.9278], ["Hf", 0.5442, 0.3952, 0.8441], ["O", 0.3595, 0.8306, 0.798], ["Hf", 0.3285, 0.4612, 0.9413], ["Hf", 0.8208, 0.8463, 0.6581], ["Hf", 0.4396, 0.4787, 0.7196], ["O", 0.5295, 0.268, 0.875], ["O", 0.4644, 0.355, 0.6866], ["Hf", 0.0544, 0.5402, 0.8852], ["O", 0.1627, 0.3482, 0.9667], ["O", 0.765, 0.5238, 0.6981], ["Hf", 0.8248, 0.3014, 0.9333], ["O", 0.5451, 0.1265, 0.6893], ["O", 0.8419, 0.1764, 0.9637], ["O", 0.5578, 0.5984, 0.7968], ["O", 0.3059, 0.1421, 0.9642], ["O", 0.0723, 0.2539, 0.6767], ["O", 0.1691, 0.6801, 0.9157], ["O", 0.1516, 0.2395, 0.7837], ["Hf", 0.4047, 0.0334, 0.8022], ["O", 0.1172, 0.7186, 0.8543], ["O", 0.6847, 0.1681, 0.9056], ["Hf", 0.1034, 0.3513, 0.7496], ["Hf", 0.6491, 0.4844, 0.6606], ["O", 0.3449, 0.6767, 0.6285], ["Hf", 0.4675, 0.7002, 0.6616], ["Hf", 0.1325, 0.9205, 0.8491], ["O", 0.9948, 0.662, 0.7303], ["Hf", 0.6935, 0.1064, 0.6639], ["O", 0.1636, 0.4936, 0.8565], ["O", 0.937, 0.8506, 0.8301], ["O", 0.7587, 0.5039, 0.7544], ["O", 0.3246, 0.1801, 0.6317], ["O", 0.908, 0.8543, 0.6984], ["O", 0.8107, 0.0147, 0.6798], ["Er", 0.4789, 0.7304, 0.7701], ["O", 0.2857, 0.5483, 0.8032], ["O", 0.3271, 0.5023, 0.7537], ["O", 0.1711, 0.3611, 0.6303], ["O", 0.6941, 0.3314, 0.9625], ["Hf", 0.3514, 0.4007, 0.7938], ["O", 0.0749, 0.0072, 0.7438], ["O", 0.1928, 0.003, 0.808], ["Hf", 0.004, 0.0847, 0.7045], ["O", 0.3413, 0.6601, 0.9628], ["O", 0.2499, 0.2705, 0.9187], ["O", 0.1478, 0.0659, 0.8786]]}, "structure_after_r2scan": {"lattice_angstrom": [[9.228, 5.328, 0.0], [-9.228, 5.328, 0.0], [0.0, 0.0, 46.074]], "sites_fractional": [["Si", 0.9969, 0.5021, 0.5931], ["Si", 0.1663, 0.8343, 0.5964], ["Si", 0.9965, 0.9983, 0.5955], ["Si", 0.1649, 0.3368, 0.5938], ["Si", 0.3311, 0.6683, 0.5943], ["Si", 0.3305, 0.169, 0.5954], ["Si", 0.4946, 0.4991, 0.5953], ["Si", 0.6633, 0.8356, 0.5949], ["Si", 0.5017, 0.0047, 0.5958], ["Si", 0.6651, 0.3362, 0.5953], ["Si", 0.8303, 0.6666, 0.5957], ["Si", 0.8331, 0.1712, 0.595], ["C", 0.1657, 0.6689, 0.5811], ["C", 0.3337, 0.0031, 0.5823], ["C", 0.1635, 0.167, 0.5819], ["C", 0.3321, 0.5016, 0.5808], ["C", 0.4987, 0.8369, 0.5815], ["C", 0.4975, 0.3346, 0.5817], ["C", 0.6632, 0.6675, 0.5822], ["C", 0.8312, 0.0019, 0.5819], ["C", 0.6664, 0.1701, 0.5817], ["C", 0.8297, 0.502, 0.581], ["C", 0.9982, 0.8326, 0.5821], ["C", 0.9986, 0.3345, 0.5805], ["Si", 0.1667, 0.6674, 0.5403], ["Si", 0.3336, 0.0006, 0.5408], ["Si", 0.1659, 0.1663, 0.5405], ["Si", 0.3333, 0.5002, 0.54], ["Si", 0.4999, 0.8342, 0.5404], ["Si", 0.4995, 0.3334, 0.5405], ["Si", 0.6659, 0.6665, 0.5406], ["Si", 0.8328, 0.0003, 0.5405], ["Si", 0.6665, 0.1673, 0.5405], ["Si", 0.8323, 0.5005, 0.5402], ["Si", 0.9996, 0.8326, 0.5408], ["Si", 0.9996, 0.3331, 0.5399], ["C", 0.1667, 0.5, 0.5266], ["C", 0.3333, 0.8333, 0.5266], ["C", 0.1667, 1.0, 0.5266], ["C", 0.3333, 0.3333, 0.5266], ["C", 0.5, 0.6667, 0.5266], ["C", 0.5, 0.1667, 0.5266], ["C", 0.6667, 0.5, 0.5266], ["C", 0.8333, 0.8333, 0.5266], ["C", 0.6667, 1.0, 0.5266], ["C", 0.8333, 0.3333, 0.5266], ["C", 0.0, 0.6667, 0.5266], ["C", 0.0, 0.1667, 0.5266], ["Si", 0.1667, 0.5, 0.4855], ["Si", 0.3333, 0.8333, 0.4855], ["Si", 0.1667, 1.0, 0.4855], ["Si", 0.3333, 0.3333, 0.4855], ["Si", 0.5, 0.6667, 0.4855], ["Si", 0.5, 0.1667, 0.4855], ["Si", 0.6667, 0.5, 0.4855], ["Si", 0.8333, 0.8333, 0.4855], ["Si", 0.6667, 1.0, 0.4855], ["Si", 0.8333, 0.3333, 0.4855], ["Si", 0.0, 0.6667, 0.4855], ["Si", 0.0, 0.1667, 0.4855], ["C", 0.1667, 0.6667, 0.4718], ["C", 0.3333, 0.0, 0.4718], ["C", 0.1667, 0.1667, 0.4718], ["C", 0.3333, 0.5, 0.4718], ["C", 0.5, 0.8333, 0.4718], ["C", 0.5, 0.3333, 0.4718], ["C", 0.6667, 0.6667, 0.4718], ["C", 0.8333, 0.0, 0.4718], ["C", 0.6667, 0.1667, 0.4718], ["C", 0.8333, 0.5, 0.4718], ["C", 0.0, 0.8333, 0.4718], ["C", 0.0, 0.3333, 0.4718], ["Si", 0.1667, 0.6667, 0.4308], ["Si", 0.3333, 0.0, 0.4308], ["Si", 0.1667, 0.1667, 0.4308], ["Si", 0.3333, 0.5, 0.4308], ["Si", 0.5, 0.8333, 0.4308], ["Si", 0.5, 0.3333, 0.4308], ["Si", 0.6667, 0.6667, 0.4308], ["Si", 0.8333, 0.0, 0.4308], ["Si", 0.6667, 0.1667, 0.4308], ["Si", 0.8333, 0.5, 0.4308], ["Si", 0.0, 0.8333, 0.4308], ["Si", 0.0, 0.3333, 0.4308], ["C", 1.0, 0.5, 0.4173], ["C", 0.1667, 0.8333, 0.4173], ["C", 0.0, 0.0, 0.4173], ["C", 0.1667, 0.3333, 0.4173], ["C", 0.3333, 0.6667, 0.4173], ["C", 0.3333, 0.1667, 0.4173], ["C", 0.5, 0.5, 0.4173], ["C", 0.6667, 0.8333, 0.4173], ["C", 0.5, 1.0, 0.4173], ["C", 0.6667, 0.3333, 0.4173], ["C", 0.8333, 0.6667, 0.4173], ["C", 0.8333, 0.1667, 0.4173], ["Si", 1.0, 0.5, 0.3762], ["Si", 0.1667, 0.8333, 0.3762], ["Si", 0.0, 0.0, 0.3762], ["Si", 0.1667, 0.3333, 0.3762], ["Si", 0.3333, 0.6667, 0.3762], ["Si", 0.3333, 0.1667, 0.3762], ["Si", 0.5, 0.5, 0.3762], ["Si", 0.6667, 0.8333, 0.3762], ["Si", 0.5, 1.0, 0.3762], ["Si", 0.6667, 0.3333, 0.3762], ["Si", 0.8333, 0.6667, 0.3762], ["Si", 0.8333, 0.1667, 0.3762], ["C", 0.1667, 0.6667, 0.3625], ["C", 0.3333, 0.0, 0.3625], ["C", 0.1667, 0.1667, 0.3625], ["C", 0.3333, 0.5, 0.3625], ["C", 0.5, 0.8333, 0.3625], ["C", 0.5, 0.3333, 0.3625], ["C", 0.6667, 0.6667, 0.3625], ["C", 0.8333, 0.0, 0.3625], ["C", 0.6667, 0.1667, 0.3625], ["C", 0.8333, 0.5, 0.3625], ["C", 0.0, 0.8333, 0.3625], ["C", 0.0, 0.3333, 0.3625], ["H", 0.1667, 0.6667, 0.3393], ["H", 0.3333, 0.0, 0.3393], ["H", 0.1667, 0.1667, 0.3393], ["H", 0.3333, 0.5, 0.3393], ["H", 0.5, 0.8333, 0.3393], ["H", 0.5, 0.3333, 0.3393], ["H", 0.6667, 0.6667, 0.3393], ["H", 0.8333, 0.0, 0.3393], ["H", 0.6667, 0.1667, 0.3393], ["H", 0.8333, 0.5, 0.3393], ["H", 0.0, 0.8333, 0.3393], ["H", 0.0, 0.3333, 0.3393], ["Si", 0.9998, 0.4977, 0.0003], ["Si", 0.1723, 0.8318, 0.0001], ["Si", 0.0046, 0.0037, 0.9991], ["Si", 0.1649, 0.3325, 0.0014], ["Si", 0.3366, 0.6624, 0.9998], ["Si", 0.3323, 0.1618, 0.999], ["Si", 0.5013, 0.4955, 0.0001], ["Si", 0.668, 0.8321, 0.0007], ["Si", 0.5017, 0.997, 0.0001], ["Si", 0.6713, 0.3296, 0.9971], ["Si", 0.8332, 0.6656, 0.0006], ["Si", 0.8351, 0.1653, 0.9991], ["C", 0.1694, 0.6639, 0.0131], ["C", 0.3352, 0.9982, 0.0136], ["C", 0.1683, 0.1665, 0.0135], ["C", 0.3356, 0.498, 0.014], ["C", 0.5009, 0.8301, 0.0137], ["C", 0.5026, 0.329, 0.0118], ["C", 0.667, 0.6641, 0.0135], ["C", 0.8363, 0.9995, 0.0131], ["C", 0.668, 0.1642, 0.0129], ["C", 0.8334, 0.4993, 0.013], ["C", 0.0033, 0.8339, 0.0123], ["C", 0.9987, 0.3322, 0.014], ["Si", 0.1673, 0.6661, 0.0545], ["Si", 0.3336, 0.9998, 0.0545], ["Si", 0.1667, 0.1663, 0.0545], ["Si", 0.3338, 0.5, 0.0548], ["Si", 0.5, 0.8326, 0.0546], ["Si", 0.5007, 0.3321, 0.0538], ["Si", 0.6665, 0.6658, 0.0547], ["Si", 0.8341, 0.0004, 0.0543], ["Si", 0.6668, 0.1664, 0.0541], ["Si", 0.8327, 0.4994, 0.0543], ["Si", 0.0008, 0.8337, 0.0542], ["Si", 0.9992, 0.333, 0.0547], ["C", 0.1667, 0.5, 0.0682], ["C", 0.3333, 0.8333, 0.0682], ["C", 0.1667, 1.0, 0.0682], ["C", 0.3333, 0.3333, 0.0682], ["C", 0.5, 0.6667, 0.0682], ["C", 0.5, 0.1667, 0.0682], ["C", 0.6667, 0.5, 0.0682], ["C", 0.8333, 0.8333, 0.0682], ["C", 0.6667, 1.0, 0.0682], ["C", 0.8333, 0.3333, 0.0682], ["C", 0.0, 0.6667, 0.0682], ["C", 0.0, 0.1667, 0.0682], ["Si", 0.1667, 0.5, 0.1093], ["Si", 0.3333, 0.8333, 0.1093], ["Si", 0.1667, 1.0, 0.1093], ["Si", 0.3333, 0.3333, 0.1093], ["Si", 0.5, 0.6667, 0.1093], ["Si", 0.5, 0.1667, 0.1093], ["Si", 0.6667, 0.5, 0.1093], ["Si", 0.8333, 0.8333, 0.1093], ["Si", 0.6667, 1.0, 0.1093], ["Si", 0.8333, 0.3333, 0.1093], ["Si", 0.0, 0.6667, 0.1093], ["Si", 0.0, 0.1667, 0.1093], ["C", 0.1667, 0.6667, 0.123], ["C", 0.3333, 0.0, 0.123], ["C", 0.1667, 0.1667, 0.123], ["C", 0.3333, 0.5, 0.123], ["C", 0.5, 0.8333, 0.123], ["C", 0.5, 0.3333, 0.123], ["C", 0.6667, 0.6667, 0.123], ["C", 0.8333, 0.0, 0.123], ["C", 0.6667, 0.1667, 0.123], ["C", 0.8333, 0.5, 0.123], ["C", 0.0, 0.8333, 0.123], ["C", 0.0, 0.3333, 0.123], ["Si", 0.1667, 0.6667, 0.164], ["Si", 0.3333, 0.0, 0.164], ["Si", 0.1667, 0.1667, 0.164], ["Si", 0.3333, 0.5, 0.164], ["Si", 0.5, 0.8333, 0.164], ["Si", 0.5, 0.3333, 0.164], ["Si", 0.6667, 0.6667, 0.164], ["Si", 0.8333, 0.0, 0.164], ["Si", 0.6667, 0.1667, 0.164], ["Si", 0.8333, 0.5, 0.164], ["Si", 0.0, 0.8333, 0.164], ["Si", 0.0, 0.3333, 0.164], ["C", 1.0, 0.5, 0.1775], ["C", 0.1667, 0.8333, 0.1775], ["C", 0.0, 0.0, 0.1775], ["C", 0.1667, 0.3333, 0.1775], ["C", 0.3333, 0.6667, 0.1775], ["C", 0.3333, 0.1667, 0.1775], ["C", 0.5, 0.5, 0.1775], ["C", 0.6667, 0.8333, 0.1775], ["C", 0.5, 1.0, 0.1775], ["C", 0.6667, 0.3333, 0.1775], ["C", 0.8333, 0.6667, 0.1775], ["C", 0.8333, 0.1667, 0.1775], ["Si", 1.0, 0.5, 0.2186], ["Si", 0.1667, 0.8333, 0.2186], ["Si", 0.0, 0.0, 0.2186], ["Si", 0.1667, 0.3333, 0.2186], ["Si", 0.3333, 0.6667, 0.2186], ["Si", 0.3333, 0.1667, 0.2186], ["Si", 0.5, 0.5, 0.2186], ["Si", 0.6667, 0.8333, 0.2186], ["Si", 0.5, 1.0, 0.2186], ["Si", 0.6667, 0.3333, 0.2186], ["Si", 0.8333, 0.6667, 0.2186], ["Si", 0.8333, 0.1667, 0.2186], ["C", 0.1667, 0.6667, 0.2323], ["C", 0.3333, 0.0, 0.2323], ["C", 0.1667, 0.1667, 0.2323], ["C", 0.3333, 0.5, 0.2323], ["C", 0.5, 0.8333, 0.2323], ["C", 0.5, 0.3333, 0.2323], ["C", 0.6667, 0.6667, 0.2323], ["C", 0.8333, 0.0, 0.2323], ["C", 0.6667, 0.1667, 0.2323], ["C", 0.8333, 0.5, 0.2323], ["C", 0.0, 0.8333, 0.2323], ["C", 0.0, 0.3333, 0.2323], ["H", 0.1667, 0.6667, 0.2555], ["H", 0.3333, 0.0, 0.2555], ["H", 0.1667, 0.1667, 0.2555], ["H", 0.3333, 0.5, 0.2555], ["H", 0.5, 0.8333, 0.2555], ["H", 0.5, 0.3333, 0.2555], ["H", 0.6667, 0.6667, 0.2555], ["H", 0.8333, 0.0, 0.2555], ["H", 0.6667, 0.1667, 0.2555], ["H", 0.8333, 0.5, 0.2555], ["H", 0.0, 0.8333, 0.2555], ["H", 0.0, 0.3333, 0.2555], ["O", 0.3444, 0.9979, 0.9146], ["O", 0.8629, 0.7646, 0.7741], ["O", 0.6466, 0.6634, 0.6738], ["O", 0.8858, 0.5059, 0.9098], ["O", 0.3782, 0.9771, 0.8479], ["Hf", 0.0232, 0.9798, 0.7869], ["O", 0.5146, 0.017, 0.632], ["O", 0.9857, 0.492, 0.6277], ["O", 0.0145, 0.8471, 0.9205], ["O", 0.391, 0.5343, 0.9003], ["O", 0.4637, 0.3199, 0.7516], ["O", 0.6594, 0.8361, 0.6315], ["Hf", 0.6316, 0.3212, 0.7745], ["Hf", 0.1709, 0.6724, 0.7129], ["O", 0.2128, 0.2601, 0.7241], ["Er", 0.3239, 0.9965, 0.66], ["Hf", 0.7644, 0.6656, 0.8126], ["O", 0.4844, 0.4922, 0.632], ["O", 0.4831, 0.7528, 0.847], ["O", 0.7327, 0.4666, 0.8146], ["Hf", 0.4866, 0.9445, 0.7229], ["O", 0.4917, 0.9771, 0.965], ["O", 0.8305, 0.2886, 0.6833], ["Hf", 0.8312, 0.8446, 0.9401], ["O", 0.0554, 0.4587, 0.7315], ["Hf", 0.2716, 0.2882, 0.6623], ["Hf", 0.7826, 0.1135, 0.7745], ["O", 0.7352, 0.8147, 0.9033], ["O", 0.521, 0.858, 0.6831], ["Hf", 0.9998, 0.6642, 0.939], ["O", 0.4145, 0.0362, 0.7571], ["O", 0.3585, 0.3651, 0.8423], ["O", 0.6773, 0.8302, 0.9653], ["O", 0.2007, 0.089, 0.6836], ["O", 0.4937, 0.4923, 0.9643], ["Hf", 0.2885, 0.6693, 0.8318], ["O", 0.4856, 0.854, 0.902], ["O", 0.9282, 0.1411, 0.739], ["O", 0.8536, 0.0002, 0.7964], ["O", 0.8349, 0.1826, 0.631], ["O", 0.9815, 0.9825, 0.6308], ["O", 0.1775, 0.8432, 0.6313], ["Hf", 0.5048, 0.0577, 0.8858], ["Er", 0.2948, 0.104, 0.7285], ["O", 0.8124, 0.6624, 0.632], ["O", 0.6317, 0.1427, 0.7989], ["Er", 0.1989, 0.3066, 0.8765], ["O", 0.1167, 0.562, 0.6779], ["O", 0.4657, 0.2601, 0.8068], ["O", 0.6473, 0.6022, 0.8549], ["O", 0.6612, 0.3452, 0.631], ["O", 0.1791, 0.8211, 0.9637], ["O", 0.9532, 0.305, 0.7837], ["Hf", 0.8492, 0.4136, 0.7199], ["O", 0.7163, 0.2379, 0.7448], ["Hf", 0.5563, 0.7014, 0.8808], ["Hf", 0.822, 0.6924, 0.7314], ["Hf", 0.0108, 0.3749, 0.657], ["O", 0.2783, 0.8944, 0.7051], ["Hf", 0.367, 0.8306, 0.9369], ["O", 0.0074, 0.007, 0.9623], ["O", 0.3573, 0.7304, 0.7343], ["O", 0.8386, 0.6786, 0.9635], ["O", 0.3487, 0.5016, 0.6846], ["O", 0.6057, 0.6381, 0.7345], ["O", 0.6191, 0.9314, 0.7528], ["O", 0.0241, 0.3515, 0.906], ["O", 0.9922, 0.5025, 0.9644], ["Hf", 0.1976, 0.0573, 0.9281], ["Hf", 0.5549, 0.3833, 0.8446], ["O", 0.368, 0.8124, 0.7977], ["Hf", 0.3277, 0.4545, 0.9414], ["Hf", 0.8297, 0.8428, 0.6579], ["Hf", 0.4351, 0.4534, 0.721], ["O", 0.5403, 0.254, 0.8746], ["O", 0.4663, 0.3439, 0.685], ["Hf", 0.0602, 0.5323, 0.8854], ["O", 0.1624, 0.342, 0.9664], ["O", 0.7626, 0.515, 0.6963], ["Hf", 0.8284, 0.2985, 0.9339], ["O", 0.5419, 0.1018, 0.6912], ["O", 0.8427, 0.1722, 0.9638], ["O", 0.5646, 0.5811, 0.7961], ["O", 0.3123, 0.1411, 0.9641], ["O", 0.0752, 0.2447, 0.678], ["O", 0.1736, 0.6764, 0.9156], ["O", 0.1635, 0.2131, 0.7863], ["Hf", 0.4115, 0.0147, 0.8014], ["O", 0.1257, 0.7073, 0.8541], ["O", 0.6947, 0.1602, 0.9058], ["Hf", 0.1008, 0.3293, 0.7552], ["Hf", 0.6496, 0.4794, 0.6595], ["O", 0.3418, 0.6698, 0.6295], ["Hf", 0.4728, 0.6794, 0.6602], ["Hf", 0.1463, 0.9118, 0.8495], ["O", 0.9917, 0.6576, 0.7264], ["Hf", 0.6803, 0.0777, 0.6642], ["O", 0.1745, 0.4851, 0.8578], ["O", 0.9515, 0.838, 0.8296], ["O", 0.7645, 0.4947, 0.7528], ["O", 0.3248, 0.1749, 0.6315], ["O", 0.9107, 0.8495, 0.6986], ["O", 0.8164, 0.0087, 0.6795], ["Er", 0.4773, 0.7072, 0.7701], ["O", 0.2936, 0.5332, 0.8046], ["O", 0.3299, 0.4775, 0.7561], ["O", 0.166, 0.345, 0.6297], ["O", 0.6947, 0.3286, 0.9621], ["Hf", 0.3577, 0.3835, 0.7959], ["O", 0.0772, 0.9884, 0.7447], ["O", 0.2038, 0.9854, 0.808], ["Hf", 0.0073, 0.0766, 0.7061], ["O", 0.3417, 0.6554, 0.9628], ["O", 0.2536, 0.2633, 0.9188], ["O", 0.1595, 0.0619, 0.8777]]}, "definitions": "The barrier for holes is the channel's valence edge less the insulator's, and that for electrons is the insulator's conduction edge less the channel's. By our own rule, the glass's valence edge passes over one filled level for every 20 anions, which in oxides usually puts it 0.2 to 0.7 eV under the highest, and with nitrogen can put it further. Its conduction edge passes over up to as many empty levels that are spread over fewer than ten atoms.", "run_times": ["r²SCAN and HSE06 on the channel's crystal in our DFT code (8 atoms): 8 s on 16 vCPUs (Intel Xeon).", "melt, quench and vibrations of the glass with PET-MAD, 6 runs (103 atoms): 1,896 to 2,025 s each on 4 vCPUs (AMD EPYC).", "r²SCAN relaxation of the glass in our DFT code, 6 runs (103 atoms): 362 to 1,810 s each on 16 vCPUs (Intel Xeon).", "levels of the glass in our DFT code, once with HSE06 and twice with dielectric-dependent PBE0, 6 runs (103 atoms): 726 to 2,652 s each on 16 vCPUs (Intel Xeon).", "melt and quench of the insulator on the channel with PET-MAD, 10 runs (283 atoms): 1,172 to 6,024 s each on 16 vCPUs (AMD EPYC).", "r²SCAN relaxation of the stack in our DFT code, 10 runs (379 atoms): 247 to 1,017 s each on 16 vCPUs (Intel Xeon)."]}